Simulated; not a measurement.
{"formula": "K2S", "space_group": "Fm-3m", "property": "Seebeck coefficient against doping and temperature", "of": {"carriers": "holes"}, "method": {"name": "Boltzmann equation at a constant relaxation time, on HSE06's bands with spin–orbit coupling, as our own script fitted them to its levels and r²SCAN's", "program": "The DFT code and BoltzTraP2 26.3.1", "known_error": "In our only tests with gaps over 1 eV in r²SCAN, on three oxides and TiCoSb, whose gaps reach 2.2 eV, it fell short of all 14 measured coefficients, typically by a third."}, "notes": ["BoltzTraP2 interpolated the bands from 47 k-points that symmetry leaves distinct, and misses further points near the edges by about 1 meV.", "Each mass is that of one parabolic band with as many holes and the same conductivity or Seebeck coefficient.", "While one sign of carrier conducts, the coefficient depends on how the relaxation time changes with energy, and not on its length. The second set of values has scattering in proportion to the density of states, which in doped crystals missed measurements by more, nearly always falling short, and sometimes had the wrong sign.", "Doping only moves the Fermi level in the static crystal's bands, which is crude at 10²¹ per cm³. Phonon drag and polarons are left out, and whether the crystal can be so doped or so heated isn't calculated.", "The remaining notes are on the crystal's structure and ground state.", "The gap in r²SCAN+rVV10 is typically 20 to 30% too narrow, by our tests."], "caution": "Some of these results are doubtful; see the notes after them.", "structure": {"cell": {"a": 7.358}, "sites": [["K", "8c", 0.25, 0.25, 0.25], ["S", "4a", 0, 0, 0]], "relaxed_in": "r²SCAN+rVV10", "starting_structure": "a measured one from the Crystallography Open Database"}, "values": {"net_doping_per_cm3": [1e+18, 1e+19, 1e+20, 1e+21], "seebeck_coefficient_microvolt_per_K": {"300 K": [887, 688, 490, 295], "600 K": [947, 749, 550, 352], "900 K": [960, 762, 564, 364]}, "seebeck_coefficient_with_scattering_by_density_of_states_microvolt_per_K": {"300 K": [831, 633, 437, 257], "600 K": [972, 774, 576, 381], "900 K": [1005, 807, 608, 410]}, "conductivity_over_relaxation_time_1e18_per_ohm_m_s": {"300 K": [0.0017, 0.017, 0.17, 1.6], "600 K": [0.0015, 0.015, 0.15, 1.5], "900 K": [0.0015, 0.015, 0.15, 1.5]}, "fermi_level_below_the_valence_band_top_eV": {"300 K": [-0.2, -0.14, -0.08, -0.02], "600 K": [-0.46, -0.34, -0.22, -0.1], "900 K": [-0.72, -0.54, -0.36, -0.18]}, "conductivity_mass_in_electron_masses": {"300 K": [17, 17, 17, 17], "600 K": [18, 18, 18, 18], "900 K": [19, 19, 19, 19]}, "seebeck_mass_in_electron_masses": {"300 K": [21, 21, 21, 21], "600 K": [17, 17, 17, 17], "900 K": [12, 12, 12, 12]}, "highest_power_factor_over_relaxation_time_1e10_W_per_m_K2_s": {"300 K": 14, "600 K": 19, "900 K": 20}, "doping_at_that_power_factor_per_cm3": {"300 K": 1e+21, "600 K": 1e+21, "900 K": 1e+21}, "seebeck_coefficient_at_that_power_factor_microvolt_per_K": {"300 K": 295, "600 K": 352, "900 K": 364}, "gap_of_these_bands_eV": 3.34}, "ground_state": {"method": "r²SCAN+rVV10", "program": "dft", "energy_above_hull_meV_per_atom": 0, "magnetic_order": "none"}, "notes_on_the_results": {"notes": ["The holes are so heavy that they may hop rather than move in bands, which the calculation assumes.", "The bands are r²SCAN's, corrected by a fit to HSE06's own levels at 53 k-points. Near the edges the fit misses a point that is left out of it by about 2 meV, on average.", "The bands have a gap of 3.34 eV, against a gap of 2.78 eV in r²SCAN with spin–orbit coupling.", "Within 0.3 eV of their top, the valence bands have maxima at X (3 valleys), at X (3 valleys, 0.04 eV lower), at L (4 valleys, 0.12 eV lower), at Γ (one valley, 0.20 eV lower) and further off at other points. Valleys with a barrier of under 15 meV between them count as one.", "The highest power factor is sought among the dopings of 10¹⁷ to 10²¹ per cm³ that give the coefficient the carriers' own sign, and leave the Fermi level within 0.5 eV of the gap. At 300, 600 and 900 K it is still rising at one of those limits."]}, "run_times": {"this_property": ["r²SCAN single point, 2 runs (3 atoms): 4 s (5×5×5 k-mesh) and 4 s (7×7×7 k-mesh) on 4 vCPUs (AMD EPYC).", "r²SCAN single point with band energies, 2 runs (3 atoms, 5×5×5 k-mesh): 4 s (bands at 30 k-points) and 4 s (bands at 5 k-points) on 4 vCPUs (AMD EPYC).", "r²SCAN+SOC single point with band energies, 4 runs (3 atoms, 5×5×5 k-mesh): from 7 s (bands at 10 k-points) to 14 s (bands at 53 k-points) on 4 vCPUs (Intel Xeon), summing to 38 s.", "Gaussian-process model of a hybrid's correction to the bands, 3 runs: 1 to 2 s each on 4 vCPUs (AMD EPYC), summing to 4 s.", "HSE06+SOC single point with band energies, 2 runs (3 atoms, 4×4×4 k-mesh, light settings): 31 s (bands at 28 k-points) and 40 s (bands at 17 k-points) on 16 vCPUs (Intel Xeon).", "BoltzTraP2, band interpolation and Boltzmann transport (3 atoms, 4 bands, 47 irreducible k-points): 6 s on 4 vCPUs (AMD EPYC).", "BoltzTraP2, band interpolation and search for valleys (3 atoms, 4 bands, 47 irreducible k-points): 3 s on 4 vCPUs (AMD EPYC).", "Together these used 23 vCPU-minutes."]}}